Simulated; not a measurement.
{"formula": "TiRhAu", "space_group": "Imm2", "property": "Mössbauer parameters", "of": {"nucleus": "197Au"}, "method": {"name": "r²SCAN", "program": "dft", "known_error": "Those of linear gold(I) were 11 to 38% too small, and those of square-planar gold(III) up to 1.9 mm/s off, most of all where the measured one is near zero."}, "notes": ["Spin–orbit coupling is left out, which can move the gradients at and beside Au. In our tests it moved some heavy elements' by next to nothing, and Bi's in Bi₂Se₃ by over half.", "The line was fitted to shifts from −1.47 to +2.45 mm/s, so one outside that range may be further off."], "structure": {"cell": {"a": 3.093, "b": 3.399, "c": 8.94}, "sites": [["Ti", "2a", 0, 0, 0], ["Rh", "2a", 0, 0, 0.3677], ["Au", "2a", 0, 0, 0.6781]], "relaxed_in": "r²SCAN", "starting_structure": "a calculated one from the Alexandria database"}, "values": {"sites": {"Au": {"isomer_shift_mm_per_s": null, "quadrupole_splitting_mm_per_s": -2.29, "Vzz_1e21_V_per_m2": -21.2, "asymmetry": 0.34, "Vzz_axis": "along c (along its bonds to Rh and Ti)"}}}, "ground_state": {"method": "r²SCAN", "program": "dft", "energy_above_hull_meV_per_atom": 26, "magnetic_order": "none"}, "notes_on_the_results": {"notes": ["The parameters are for atoms at rest. Velocities are for the γ ray of 77.3 keV. The splitting has the sign of eQVzz, for the ground level's tabulated quadrupole moment Q of +547 mb (Stone, IAEA, INDC(NDS)-0833, 2021).", "At Au the isomer shift comes out as +3.78 mm/s.", "By Löwdin's projections in the DFT code, Au's d orbitals hold 9.61 electrons, and dxy + dx²−y² − (dxz + dyz)/2 − dz² is +0.04, with z along the axis of Vzz. These counts move charge from anions to cations, so they compare only between sites with like neighbours, and to about 0.03 electron. A positive imbalance makes Vzz more positive, but uneven p orbitals, which aren't counted, often outweigh it.", "The isomer shift is against a source in Pt, from the density at the nucleus by a straight line that is fitted to the measured shifts of 12 sites. It misses those by nearly a fifth of their range, so the shift isn't given as a value."]}, "run_times": {"this_property": ["r²SCAN single point with electric field gradients (3 atoms, 23,328 k-points): 3.5 min on 4 vCPUs (Intel Xeon).", "r²SCAN single point with electric field gradients on a coarser k-mesh as a check (3 atoms, 9,000 k-points): 55 s on 4 vCPUs (Intel Xeon).", "r²SCAN single point (3 atoms, 4,500 k-points): 43 s on 4 vCPUs (AMD EPYC).", "Together these used 21 vCPU-minutes."]}}